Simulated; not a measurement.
{"formula": "Mg5Rh", "space_group": "C2/m", "property": "plasma frequency and Fermi velocity", "method": {"name": "r²SCAN", "program": "The DFT code and BoltzTraP2 26.3.1", "known_error": "In our tests on 28 metals, its plasma frequencies missed the measured ones by 13% in the median and were mostly too high, most of all in the magnets Fe and FeSn, at 1.7 and 2.6 times the measured."}, "notes": ["BoltzTraP2 interpolated the bands from 1357 irreducible k-points. The sums over the Fermi surface are at 300 K, without spin–orbit coupling. The plasma frequency is Drude's, unscreened. All electrons are taken to have one mean free path λ, which isn't calculated. Correlations that make electrons heavier are left out."], "caution": "The crystal's structure or ground state is in some doubt; see the notes after the results.", "structure": {"cell": {"a": 10.665, "b": 3.252, "c": 7.167, "beta": 110.28}, "sites": [["Mg", "2a", 0, 0, 0], ["Mg", "4i", 0.3385, 0, 0.2057], ["Mg", "4i", 0.357, 0, 0.6409], ["Rh", "2c", 0, 0, 0.5]], "relaxed_in": "r²SCAN", "starting_structure": "a calculated one from the Alexandria database"}, "values": {"plasma_frequency_eV": 5.13, "rms_fermi_velocity_1e5_m_per_s": 7.87, "resistivity_times_mean_free_path_1e-16_ohm_m2": 15.5, "lowest_plasma_frequency_eV": 4.31, "highest_plasma_frequency_eV": 6.06, "resistivity_times_mean_free_path_along_best_axis_1e-16_ohm_m2": 11.7, "resistivity_times_mean_free_path_along_worst_axis_1e-16_ohm_m2": 19.7}, "ground_state": {"method": "r²SCAN", "program": "dft", "energy_above_hull_meV_per_atom": 42, "magnetic_order": "none"}, "notes_on_the_results": {"notes": ["The plasma frequency is 6.06 eV at 6° from c, 4.87 at 6° from the normal to the bc plane and 4.31 along b, with a root mean square of 5.13. On their own k-mesh, these sums have 0.32 states per eV and atom at the Fermi level.", "The resistivity times λ is 11.7 × 10⁻¹⁶ Ω m² at 4° from c, 17.4 at 4° from the normal to the bc plane and 19.7 along b, with a harmonic mean of 15.5.", "The remaining notes are on the crystal's structure and ground state.", "Learned potentials relaxed some other structures of this formula and put them higher, and DFT didn't calculate them, so one may still be lower."]}, "run_times": {"this_property": ["r²SCAN single point with band energies, 5 runs (6 atoms, 432 k-points): from 7 s (bands at 205 k-points) to 10 s (bands at 320 k-points) on 16 vCPUs (AMD EPYC), summing to 41 s.", "BoltzTraP2, band interpolation and Boltzmann transport, 3 runs (6 atoms, 4 bands): from 7 s (205 irreducible k-points) to 12 s (1,357 irreducible k-points) on 4 vCPUs (Intel Xeon), summing to 27 s.", "Together these used 13 vCPU-minutes."]}}